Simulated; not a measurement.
{"formula": "SrAgAu2Zn", "space_group": "I-4m2", "property": "Bader charges", "method": {"name": "r²SCAN, with Bader's analysis of the density", "program": "our DFT code", "known_error": "In our tests on over 100 crystals, our DFT code's and VASP's mean charges of an element differed by 0.01 e in the median, and by about 0.3 e at most, in perchlorates, where our DFT code's match a calculation with all the electrons."}, "notes": ["A Bader charge is not an oxidation state: in a salt it's usually smaller, and in an alloy it also counts how the atoms share the space.", "Our own script averages the atoms' charges, and gives any maximum of the density on a bond between two like atoms of a non-metal or metalloid to those atoms.", "Electrons between the atoms, as in an electride, count as an atom's unless the density has a maximum there.", "The values leave out spin–orbit coupling."], "values": {"mean_charges_e": {"Sr": 1.46, "Ag": -0.07, "Au": -0.87, "Zn": 0.35}, "mean_basin_volumes_Å3": {"Sr": 19.0, "Ag": 20.8, "Au": 27.2, "Zn": 16.5}}, "structure": {"cell": {"a": 4.243, "c": 12.302}, "sites": [["Sr", "2a", 0, 0, 0], ["Ag", "2c", 0, 0.5, 0.25], ["Au", "4e", 0, 0, 0.3889], ["Zn", "2d", 0, 0.5, 0.75]], "relaxed_in": "r²SCAN", "starting_structure": "a calculated one from the Alexandria database"}, "ground_state": {"method": "r²SCAN", "program": "our DFT code", "energy_above_hull_meV_per_atom": 57, "magnetic_order": "none"}, "run_times": {"this_property": ["Our DFT code, r²SCAN single point with Bader charges (5 atoms, 800 k-points): 22 s on 4 vCPUs (AMD EPYC)."]}}